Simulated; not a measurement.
{"formula": "Ce2WC2", "space_group": "P4_2/mnm", "property": "surface energy and work function", "of": {"face": "(0 0 1)", "termination": "2 Ce, with C at 0.14 Å beneath it as cut"}, "method": {"name": "r²SCAN on a slab", "program": "dft", "known_error": "In our r²SCAN tests on four faces of Fe and Ni, work functions were 0.25 to 1.0 eV too low, and Fe's mean surface energy matched measurement; other magnets' are untested."}, "notes": ["The slab was started in the crystal's magnetic order, and no other was tried at the face.", "Its f electrons can settle in other orbitals than the crystal's, which isn't checked directly. In our tests that moved a metal's surface energy by about 0.1 J/m², and made an oxide's far too high.", "The surface stress is rough: in our test on one face of a metal, it went from 0.8 to 1.9 N/m with the mesh and the thickness.", "The moments are sizes, for each element's outermost atoms, however deep those lie. Each is within a sphere whose radius is about 0.4 of its atom's shortest bond, so a change in that bond at the face changes the value by that alone.", "The cut breaks 25.0 Ce–Ce (3.51 Å), 12.5 Ce–C (2.58 Å) and 12.5 Ce–W (3.60 Å) bonds per nm², for the two new faces together.", "The slab is bare and stoichiometric. A learned potential (PET-OMat) chose its cut and starting positions, from which r²SCAN relaxed it. A reconstruction may have been missed, and no other thickness was tried.", "The values leave out spin–orbit coupling.", "The remaining notes are on the crystal's structure and ground state.", "r²SCAN leaves the 4f electron of trivalent Ce at the Fermi level, which can make an insulator a metal. A partly filled 4f shell has several states in r²SCAN, and a calculation can end in one that is up to 0.1 eV per atom above the lowest."], "caution": "Some of these results are doubtful; see the notes after them.", "values": {"surface_energy_J_per_m2": 1.08, "work_function_eV": 2.82, "tensile_surface_stress_averaged_over_directions_N_per_m": 1.5, "outer_atoms_move_out_from_slab_middle_A": {"Ce": 0.09}, "moment_within_spheres_of_topmost_atoms_μB": {"Ce": 0.85}, "their_moment_within_spheres_in_the_crystal_μB": {"Ce": 0.46}}, "structure": {"cell": {"a": 5.656, "c": 10.497}, "sites": [["Ce", "8j", 0.1866, 0.1866, 0.3432], ["W", "4f", 0.1792, 0.1792, 0], ["C", "4c", 0, 0.5, 0], ["C", "4e", 0, 0, 0.1431]], "relaxed_in": "r²SCAN", "starting_structure": "a calculated one from the Materials Project", "slab": {"atoms": 20, "thickness_A": 10.5, "surface_cell": {"a": 5.66, "b": 5.66, "gamma": 90.0}}}, "ground_state": {"method": "r²SCAN", "program": "dft", "energy_above_hull_meV_per_atom": 0, "magnetic_order": "antiferromagnetic", "kind_of_order_is_decided_in_this_method": false}, "notes_on_the_results": {"notes": ["Those differ slightly, which adds to the error of any difference between the runs, and can by itself fail a check.", "The remaining notes are on the crystal's structure and ground state.", "The magnetic order is undecided, since the lowest states are too close to rank with confidence. DFT often gives a metal weak moments that the real one lacks, so this one's may not be real."]}, "run_times": {"this_property": ["The learned potential PET-OMat, first guess at the structure, which DFT may not use (20 atoms): 8 s on 4 vCPUs (AMD EPYC).", "The learned potential PET-OMat, screening and relaxations of candidate slabs, 4 runs: from 57 s (at most 96 atoms, 1 face) to 3.7 min (at most 96 atoms, 10 faces) on 16 vCPUs, summing to 8.3 min.", "r²SCAN relaxation in a fixed cell, 3 runs (spin-polarised, cell with vacuum): from 59 s (20 atoms, 49 k-points, 6 steps) to 30 min (60 atoms, 28 k-points, 9 steps) on 16 vCPUs (AMD EPYC), summing to 51 min.", "r²SCAN single point, 6 runs (spin-polarised): from 54 s (20 atoms, 100 k-points, cell with vacuum) to 23 min (60 atoms, 50 k-points, cell with vacuum) on 16 vCPUs (AMD EPYC), summing to 50 min.", "r²SCAN relaxation in a fixed cell, with its SCF unconverged, 3 runs (28 k-points, spin-polarised, cell with vacuum): from 23 min (40 atoms) to 1.7 h (60 atoms) on 16 vCPUs, summing to 3.4 h.", "r²SCAN relaxation in a fixed cell (40 atoms, 28 k-points, spin-polarised, cell with vacuum, 12 steps): 3.2 h on 32 vCPUs (AMD EPYC).", "r²SCAN single point, with its SCF unconverged (40 atoms, 60 k-points, spin-polarised, cell with vacuum): 62 min on 16 vCPUs (Intel Xeon).", "r²SCAN single point (40 atoms, 60 k-points, spin-polarised, cell with vacuum): 2.2 h on 32 vCPUs (Intel Xeon).", "r²SCAN relaxation in a fixed cell, out of memory (60 atoms, 28 k-points, spin-polarised, cell with vacuum): 4 s on 32 vCPUs (AMD EPYC).", "Together these used 272 vCPU-hours.", "These runs were for 5 cuts of its faces together."]}}